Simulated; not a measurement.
{"formula": "Cs2HfF6", "space_group": "P-3m1", "property": "point defect", "of": {"defect": "Al on Hf's site"}, "method": {"name": "r²SCAN supercell at one k-point, searched from several starting structures in PBEsol, relaxed in VASP, given its energies by single points in our DFT code, corrected for its size, and set against HSE06's band edges", "program": "VASP 6.6.1 for the supercells' structures, with our DFT code for their energies, our DFT code for the band edges and the permittivity, and pydefect 0.10.1 for the correction", "known_error": "Twenty-four acceptors' levels were 0.26 eV from measured ones on average, and mostly too deep, and localised holes were up to 0.8 eV too deep; formation energies were 0.5 eV off for Schottky and Frenkel pairs, nearly all in halides, and a like calculation of neutral oxygen vacancies was 0.8 eV off. All those tests but the oxygen vacancies' had VASP's energies for the supercells, and not our DFT code's. The cells weren't relaxed again in our DFT code, which would usually change the energies only slightly. A capture's relaxation and emission peak are more sensitive to that."}, "notes": ["Charges from +1 to −1 were calculated, in a supercell of 54 atoms whose images lie 10.0 Å apart. There, at one mean-value k-point, away from Γ, VASP relaxed ten defect structures with PBEsol, and then, with r²SCAN, the best at each charge that the defect held. A relaxation stops, often at its first step in the second functional, once it is predicted to gain under 4 meV more in the first or 8 meV in the second, and that gain is counted. One that runs out of steps may have up to 50 meV left. The size correction (after Kumagai and Oba) uses a static permittivity of 7.2 to 7.5 by axis.", "The remaining notes are on the crystal's structure and ground state.", "The gap of a halide in r²SCAN is typically 25 to 35% too narrow, by our tests."], "caution": "Some of these results are doubtful; see the notes after them.", "values": {"host_band_gap_eV": 9.58, "stable_charges": [0, -1], "further_charges_may_be_stable": true, "transition_levels": [{"charges": "0/-1", "above_valence_band_eV": 3.86, "below_conduction_band_eV": 5.72, "kind": "hole localised at the defect"}], "formation_energy_with_fermi_level_at_valence_band_top_eV": {"0": 0.03, "-1": 3.89}, "formation_energy_with_fermi_level_in_mid_gap_eV": -0.9, "growth_for_these_energies": {"favours_the_defect": "most", "chemical_potentials_from_elements_at_0_K_eV": {"Al": -12.53, "Hf": -16.84}, "in_equilibrium_with": ["F₂ gas at 1000 K and 1 bar", "solid Cs₂AlF₅"]}, "unpaired_electrons": {"0": 1, "-1": 0}, "capture_of_a_carrier": {"charge_before": 0, "captures": "electron", "zero_phonon_line_eV": 5.72, "relaxation_energy_eV": 2.52, "mean_phonon_energy_meV": 55, "huang_rhys_factor": 45.5, "classical_barrier_to_nonradiative_capture_eV": 1.01, "emission_peak_if_radiative_eV": 3.2, "emission_width_at_300_K_eV": 0.99}}, "structure": {"cell": {"a": 6.382, "c": 4.982}, "sites": [["Cs", "2d", "1/3", "2/3", 0.3033], ["Hf", "1a", 0, 0, 0], ["F", "6i", 0.1514, 0.8486, 0.7778]], "relaxed_in": "r²SCAN", "starting_structure": "a measured one from the Crystallography Open Database"}, "ground_state": {"method": "r²SCAN", "program": "our DFT code", "energy_above_hull_meV_per_atom": 0, "magnetic_order": "none"}, "notes_on_the_results": {"notes": ["Aligned by the mean electrostatic potential, HSE06's valence-band top lies 1.04 eV below r²SCAN's, and its conduction-band bottom 0.27 eV above r²SCAN's, whose gap is 8.27 eV with the supercell's settings. These values leave out spin–orbit coupling, which narrows the ground state's gap by 0.06 eV. Unless it is said below, a deep level stays put while those edges move, so its depth changes by that edge's shift.", "The formation energies and levels are from single points in our DFT code with r²SCAN, at the same k-point, on the structures that VASP relaxed: the perfect cell's and the defect's at charges of +1, 0 and −1, and also as the trapped hole distorts it. The elements' energies are our DFT code's too, as the chemical potentials are. The structures, the spins, the orbitals that decide which states count and the relaxation that follows a capture are VASP's. So are r²SCAN's own gap and band edges above, and the energy by which the perfect crystal traps a carrier, which therefore compares only roughly with the energies here.", "At the level (0/−1) the hole is localised on a pair of F that were 2.56 Å apart. Its energy is taken from the orbital that it empties, in the distorted cell with that orbital filled, since r²SCAN would spread it out, and moves with the valence-band top from r²SCAN to HSE06. It isn't known whether the defect can turn positive.", "At a charge of −1, it has 6 F at 1.84 Å, where Hf had 6 F at 2.01 Å. At a charge of 0 the defect has the localised hole. It is shared by two F, which close from 2.56 to 1.98 Å and hold 53% and 46% of its orbital.", "At a charge of 0 the defect can capture an electron from the conduction-band bottom, which frees 5.72 eV. The atoms then move, by 7.3 amu^½ Å in mass-weighted distance, and give 2.52 eV to phonons, so the emission peaks at 3.20 eV. Of that relaxation, 0.58 eV is the correction for the cell's size, mostly for the ions' polarisation beyond it. The motion and its forces are only those within the cell. By the forces that set off that motion, the phonons' mean energy is 55 meV, and so the Huang–Rhys factor is 46. That makes the band 0.88 eV wide at half its height in the cold, and 0.99 eV at 300 K. The two states' parabolas cross 1.0 eV up, which is the classical barrier to capture without light. Any error in HSE06's gap passes into these energies. Stiff modes rule the phonons' mean energy, so the Huang–Rhys factor is a lower bound. The electron is taken from its band's edge, though by this method it first traps itself in this crystal, by 1.31 eV, which would lower the zero-phonon line by as much. In our tests in GaN, this method's emission peaks were 0.15 to 0.9 eV too low.", "This method gives each carrier all of its band edge's move from r²SCAN to HSE06, or none of it, though a carrier may really take a part. Carriers that several atoms near the defect share are given none, which may leave the calculated state too low at a charge of +1. So the energy at a charge of +1 turns on that, and isn't settled.", "By this method a hole also traps itself in the perfect crystal, by 1.89 eV, so no more than the rest of its depth binds it to the defect.", "F₂ is taken as no richer than at 1000 K and 1 bar, and all else is at 0 K. With the Fermi level less than 5.69 eV below the conduction-band bottom its energy is below zero, so it would form until it had pushed the Fermi level back.", "Only the nearest neighbours are listed, so longer bonds may be left out. HSE06 often makes so wide a gap too narrow, by a few tenths of an eV or, in the widest, by over 2 eV, so levels may lie further from one edge or both than is given, and one just inside the true gap may be missed. The edges' error also passes into the formation energies of charged states, and of those with a shallow or localised carrier.", "With two or more holes, this defect may have a lower structure than the search found, since the atoms around it can then bond or move in more ways than were tried. So the values that this is likeliest to change aren't given, and the others are for the structures that were found.", "The remaining notes are on the crystal's structure and ground state.", "Learned potentials relaxed some other structures of this formula and put them higher, and DFT didn't calculate them, so one may still be lower."]}, "run_times": {"this_property": ["Our DFT code, r²SCAN single point (9 atoms, 60 k-points): 3 s on 4 vCPUs (Intel Xeon Platinum 8488C).", "Our DFT code, HSE06 single point with band energies (9 atoms, 36 k-points, bands at 2 k-points): 36 s on 16 vCPUs (Intel Xeon).", "Our DFT code, r²SCAN single point with band energies (9 atoms, 150 k-points, bands at 4 k-points): 8 s on 4 vCPUs (Intel Xeon 6975P-C).", "Our DFT code, r²SCAN DFPT Γ-point phonons, permittivity and Born charges with their ground state (9 atoms, 60 k-points, further k-points of its own for the field's response): 32 s on 4 vCPUs (AMD EPYC).", "pydefect, finite-size charge corrections, 15 runs: 2 to 4 s each on 4 vCPUs, summing to 39 s.", "Our DFT code, r²SCAN single point, 5 runs (54 atoms, 1 k-point): from 14 s (charged cell) to 57 s (spin-polarised, charged cell) on 4 vCPUs (Intel Xeon), summing to 2.5 min.", "Our DFT code, r²SCAN single point with band energies (9 atoms, 150 k-points, bands at 16 k-points): 15 s on 4 vCPUs (Intel Xeon).", "Its runs, timed or not, include those on the perfect crystal, and any on an element, but not those behind its hull of competing phases."]}}